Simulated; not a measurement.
{"formula": "ZnCoPu2O8", "space_group": "Cmmm", "property": "magnetic ground state among collinear orders", "method": {"name": "r²SCAN+U (U = 2.3 eV on Co)", "program": "dft", "known_error": "On oxides and halides with a U in our tests, it told rightly whether a magnet has a net moment or is an antiferromagnet in 158 of 184, missed measured ordered moments by 0.3 μB on average, and gave an order to 10 of 11 that really have none."}, "notes": ["The moments are spins alone, and a site's is that within a sphere whose radius is about 0.4 of its atom's shortest bond.", "A label such as O1 counts that element's sites, in the structure's order.", "The values with spin–orbit coupling rest on a further run, with no atom moved and the spins started along c. All the others leave it out. A small change in an actinide's spin doesn't show that the coupling matters little.", "A partly filled 5f shell has several states in r²SCAN, and a calculation can end in one that is up to 0.1 eV per atom above the lowest, with another gap and another ranking of the magnetic orders.", "The moments on plutonium are the spins alone, without the orbital moment, which opposes the spin and is usually as large or larger. The real moments on plutonium, and their order, may be quite different, or they may vanish.", "r²SCAN puts the filled 5f levels of plutonium too high and the empty ones too low, so the real gap may be much wider than r²SCAN's, as it was by 1.5 to 2 eV in our tests of three dioxides."], "caution": "Some of these results are doubtful; see the notes after them.", "values": {"magnetic_order": "antiferromagnetic", "kind_of_order_is_decided_in_this_method": true, "net_moment_μB_per_formula_unit": 0.0, "site_moments_μB": {"Co": [2.52, -2.52], "Pu": [1.96, -1.96], "O1": [0.07, -0.07], "O2": [0.11, -0.11], "O3": [0.11, -0.11]}, "with_spin_orbit": {"sizes_of_spin_moments_μB": {"Co": 2.52, "Pu": 1.8}}, "without_it_on_the_same_k_points": {"sizes_of_spin_moments_μB": {"Co": 2.52, "Pu": 1.96}}, "list_of_orders": [{"order": "the ground state's order (spins opposed in none of the Pu–Pu pairs at 3.47 Å, half of the Co–Pu pairs at 3.68 Å, all of the Co–Co pairs at 4.56 Å and all at 4.62 Å)", "energy_meV_per_magnetic_atom": -9.1}, {"order": "parallel spins", "energy_meV_per_magnetic_atom": 0}, {"order": "spins opposed in none of the Pu–Pu pairs at 3.47 Å, half of the Co–Pu pairs at 3.68 Å, none of the Co–Co pairs at 4.56 Å and all at 4.62 Å", "energy_meV_per_magnetic_atom": 7.6}, {"order": "Co opposed to Pu (spins opposed in none of the Pu–Pu pairs at 3.47 Å, all of the Co–Pu pairs at 3.68 Å, none of the Co–Co pairs at 4.56 Å and none at 4.62 Å)", "energy_meV_per_magnetic_atom": 19.3}, {"order": "spins opposed in all of the Pu–Pu pairs at 3.47 Å, half of the Co–Pu pairs at 3.68 Å, none of the Co–Co pairs at 4.56 Å and all at 4.62 Å", "energy_meV_per_magnetic_atom": 52}]}, "structure": {"cell": {"a": 6.491, "b": 6.482, "c": 6.958}, "sites": [["Zn", "2a", 0, 0, 0], ["Co", "2d", 0, 0, 0.5], ["Pu", "4l", 0, 0.5, 0.2505], ["O", "4i", 0, 0.2996, 0], ["O", "4j", 0, 0.3, 0.5], ["O", "8o", 0.2075, 0, 0.2528]], "relaxed_in": "r²SCAN+U (U = 2.3 eV on Co)", "starting_structure": "a calculated one from the Alexandria database"}, "ground_state": {"method": "r²SCAN+U", "program": "dft", "energy_above_hull_meV_per_atom": 70}, "notes_on_the_results": {"notes": ["By their coarse meshes of k-points, the list's energies can be several meV off.", "Spins are parallel out to 3.48 Å, and opposed in half of the Co–Pu pairs at 3.68 Å and in all of the Co–Co pairs at 4.59 Å. The spins form alternating (010) layers, 3.2 Å apart.", "This is the lowest state found from 18 collinear starts. The list's distances and energies, per Co or Pu atom, are from rougher runs with fewer k-points, on the structure relaxed from parallel spins. With the two compared states relaxed and with the full k-points, this state lies 9.6 meV per Co or Pu atom below parallel spins. The list leaves out further states, from +8.4 up.", "In its magnetic order, a distortion strains the crystal by up to 0.8% and shifts atoms by up to 0.05 Å, which is averaged out in the structure that is given.", "The electrons with a U may settle in several states, and this is the lowest that a search found in this cell."]}}